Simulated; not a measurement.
{"formula": "SrZrO3", "space_group": "I4/mcm", "property": "self-trapping of a carrier as a small polaron", "of": {"carrier": "electron"}, "method": {"name": "r²SCAN supercell at one k-point, searched from several distortions in PBEsol, with the carrier's self-interaction avoided by taking its energy from an orbital of the distorted, neutral cell and its forces from a run with a twentieth of it", "program": "VASP 6.6.1, with our DFT code for the permittivities", "known_error": "In 34 cases in oxides and halides, of which only three were free holes, it agreed with measurement on whether a carrier traps itself."}, "notes": ["A starting distortion around a single atom was calculated for Zr, and for no other element.", "The remaining notes are on the crystal's structure and ground state.", "A real form can lie above another if it is made at high pressure or temperature. DFT can also misrank two forms, as r²SCAN puts rutile above anatase, and hcp Co above bcc.", "The gap in r²SCAN is typically 20 to 30% too narrow, by our tests."], "caution": "Some of these results are doubtful; see the notes after them.", "structure": {"cell": {"a": 5.771, "c": 8.358}, "sites": [["Sr", "4b", 0, 0.5, 0.25], ["Zr", "4c", 0, 0, 0], ["O", "4a", 0, 0, 0.25], ["O", "8h", 0.192, 0.692, 0]], "relaxed_in": "r²SCAN", "starting_structure": "a calculated one from the Materials Project"}, "values": {"trapping_energy_eV": 0.0}, "ground_state": {"method": "r²SCAN", "program": "our DFT code", "energy_above_hull_meV_per_atom": 10, "magnetic_order": "none"}, "notes_on_the_results": {"notes": ["The perfect crystal gains by a distortion that a defect or a carrier set off in another calculation, so it is probably unstable at 0 K, and these numbers are for the undistorted form.", "The supercell has 60 atoms, and its images lie 10.0 Å apart. In that cell, at one mean-value k-point, away from Γ, VASP relaxed two starting distortions with PBEsol, in which none bound the electron, and then the likeliest of them with r²SCAN. In r²SCAN, at that k-point, the undistorted cell's lowest empty orbital is 90% on Zr, counting only what lies within spheres about the atoms, which would miss much of it if it is s-like.", "No self-trapped electron was found. From the likeliest starting structure it spread too far to count as localised in both functionals, even when the forces that it exerts on the atoms were artificially increased. So the trapping energy is given as 0. A large polaron, wider than the cell, isn't ruled out.", "The remaining notes are on the crystal's structure and ground state.", "The crystal lies 10 meV per atom above another structure of this formula, a measured one (COD 1528398) in space group Pnma."]}, "run_times": {"this_property": ["Our DFT code, r²SCAN single point (10 atoms, 75 k-points): 4 s on 4 vCPUs (AMD EPYC).", "Our DFT code, r²SCAN DFPT Γ-point phonons, permittivity and Born charges with their ground state (10 atoms, 75 k-points, further k-points of its own for the field's response): 15 s on 16 vCPUs (AMD EPYC).", "pydefect, finite-size charge corrections, 2 runs: 2 to 3 s each on 4 vCPUs (AMD EPYC)."]}}